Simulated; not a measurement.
{"formula": "InHfRuO6", "space_group": "P4_2nm", "property": "refractive index and optical absorption", "method": {"name": "r²SCAN by independent particles, moved to HSE06's gap, without excitons, local fields, phonons or spin–orbit coupling", "program": "dft", "known_error": "We have no test on magnets, and in our tests on 54 other crystals with direct gaps over 1.2 eV, it missed the refractive index measured below the gap by 3% on average."}, "notes": ["Spin–orbit coupling, which is left out, may change the gap and this spectrum.", "The onsets share the error of HSE06's gap. In our one test on a magnet of a 4d or 5d metal HSE06's gap was about 2 eV wider than the measured one, and in 44 magnetic insulators of 3d metals it missed by 0.7 eV on average.", "The remaining notes are on the crystal's structure and ground state.", "The magnetic orders were compared without spin–orbit coupling, which is strong on Ru, and can change which is lowest.", "r²SCAN can choose the wrong magnetic order, or give one to a crystal that really has none."], "caution": "Some of these results are doubtful; see the notes after them.", "structure": {"cell": {"a": 4.781, "c": 9.498}, "sites": [["In", "2a", 0, 0, 0], ["Hf", "2a", 0, 0, 0.3314], ["Ru", "2a", 0, 0, 0.6657], ["O", "4c", 0.1851, 0.1851, 0.5073], ["O", "4c", 0.1933, 0.1933, 0.8178], ["O", "4c", 0.2111, 0.2111, 0.1726]], "relaxed_in": "r²SCAN", "starting_structure": "a calculated one from the Alexandria database"}, "values": {"refractive_index_at_long_wavelengths": 2.39, "electronic_permittivity": 5.72, "refractive_index_at_589_nm": 2.6, "refractive_index_at_589_nm_by_polarisation": {"across c": 2.6, "along c": 2.61}, "birefringence_at_long_wavelengths": 0.077, "birefringence_at_589_nm": 0.018, "abbe_number": null, "onset_of_direct_absorption_at_1_per_μm_eV": 2.34, "onset_above_band_gap_eV": 0.23, "onset_of_direct_absorption_at_10_per_μm_eV": 2.92, "direct_absorption_at_589_nm_per_μm": 0, "efficiency_of_an_ideal_solar_cell_0.5_μm_thick_by_direct_absorption_percent": 14.0}, "ground_state": {"method": "r²SCAN", "program": "dft", "energy_above_hull_meV_per_atom": 42, "magnetic_order": "antiferromagnetic"}, "notes_on_the_results": {"notes": ["Every transition is moved up by 1.30 eV, which makes the least direct gap 2.19 eV, as in HSE06. The band gap in HSE06 is 2.11 eV, and without phonons nothing is absorbed between the two.", "The transition across r²SCAN's least direct gap is forbidden or nearly so: its Kane energy 2|p|²/m is under 0.01 eV. No transition at that point up to 3.0 eV higher has a mean Kane energy of 1 eV.", "Some polarisation reaches 1 per μm at 2.32 eV, and at 2.75 eV all of them do, a spread of 0.42 eV. By axis, it is first reached at 2.32 eV across c and 2.75 eV along c.", "Up to 9 eV, the mean ε₂, smoothed by 0.1 eV, has peaks of 3.6 at 3.1 eV, 6.9 at 4.1 eV and 6.9 at 8.0 eV.", "The mean index rises by 0.1537 from 656 to 486 nm, for an Abbe number of 10.4, which doesn't count, since the crystal absorbs at or near those wavelengths.", "Sunlight (AM1.5G) offers 12.3 mA/cm² above the band gap of 2.11 eV, of which a film 500 nm thick on a mirror, with no reflection at its front, absorbs 8.5 by direct transitions. With only the radiative loss of a perfect absorber with that gap, a film's efficiency would be 14.0%. That is as uncertain as the absorption near the edge.", "The shift exceeds the gap that it corrects, so the strength of the absorption near the edge is uncertain. Where that absorption is strong, the index is uncertain too, even at long wavelengths. In a magnet one shift for all transitions is crude, and those within an ion's own shell, which colour many such crystals, are missing.", "The remaining notes are on the crystal's structure and ground state.", "Without a U, the gap in r²SCAN of a compound with moments on an open d shell can be several times too narrow."]}, "run_times": {"this_property": ["HSE06 single point with band energies (36 atoms, 3×3×3 k-mesh, bands at 5 k-points, spin-polarised): 96 s on 32 vCPUs (AMD EPYC).", "r²SCAN single point with independent-particle optics (36 atoms, 100 k-points, 50-point k-mesh for the optics, 320 bands, k·p interpolation between the k-points, spin-polarised): 2.4 min on 16 vCPUs (AMD EPYC).", "r²SCAN single point with independent-particle optics (36 atoms, 100 k-points, 1 k-point for the optics, 85 empty bands, spin-polarised): 48 s on 16 vCPUs (AMD EPYC).", "Together these used 1.7 vCPU-hours."]}}